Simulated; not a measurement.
{"formula": "ZnFeF5", "space_group": "P-1", "property": "altermagnetism and spin splitting", "method": {"name": "r²SCAN+U (U = 2.5 eV on Fe)", "program": "dft", "known_error": "Its classing of a given order agreed with a second analysis for all 137 antiferromagnets in our tests, so it is as sure as the calculated order and structure."}, "notes": ["The remaining notes are on the crystal's structure and ground state.", "In our tests on five chlorides and bromides, the gap in r²SCAN with a U was up to 1.5 eV too narrow. We have tested no fluoride, whose gap may be several eV too narrow.", "r²SCAN+U can choose the wrong magnetic order, or give one to a crystal that really has none."], "structure": {"cell": {"a": 5.16, "b": 5.328, "c": 7.299, "alpha": 109.25, "beta": 97.06, "gamma": 107.26}, "sites": [["Zn", "2i", 0.4742, 0.2491, 0.7659], ["Fe", "1a", 0, 0, 0], ["Fe", "1g", 0, 0.5, 0.5], ["F", "2i", 0.1011, 0.8508, 0.7452], ["F", "2i", 0.1779, 0.3367, 0.6488], ["F", "2i", 0.2852, 0.9095, 0.1294], ["F", "2i", 0.2879, 0.3481, 0.0332], ["F", "2i", 0.3417, 0.7009, 0.4502]], "relaxed_in": "r²SCAN+U (U = 2.5 eV on Fe)", "starting_structure": "a calculated one from the Materials Project"}, "values": {"is_altermagnet": false, "largest_spin_moment_within_a_sphere_μB": 4.08, "best_other_order_less_best_altermagnet_meV_per_magnetic_atom": -0.9}, "ground_state": {"method": "r²SCAN+U", "program": "dft", "energy_above_hull_meV_per_atom": 54, "magnetic_order": "antiferromagnetic"}, "notes_on_the_results": {"notes": ["In the calculated order, spins are opposed in all of the Fe1–Fe2 pairs at 3.74 Å and in all of the Fe1–Fe1 pairs at 5.16 Å. An element's sites are numbered as they come in the structure. The real crystal's pattern can be another.", "It isn't an altermagnet, since a translation takes one spin's atoms to the other's, which makes the two spins' bands the same at every k-point. Of the orders that were searched, the best altermagnet lies 0.9 meV per Fe higher. That compares the best order of each sort on the structure and k-points of the search's rougher runs, and so leaves out what each gains by relaxing.", "The remaining notes are on the crystal's structure and ground state.", "The crystal's relaxation began in space group C2/c with 14 atoms in the primitive cell, and didn't keep that symmetry."]}}